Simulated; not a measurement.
{"conductor": "IrAl (CsCl type)", "space_group": "Pm-3m (221)", "shape": "a free-standing (110) film", "atoms_in_the_bare_cut's_repeat": "Al3Ir3", "nominal_thickness_nm_at_r²SCAN's_lattice": 0.64, "series": ["The (110) films of IrAl (CsCl type)", "Conductors' bare films of about 0.7 nm in thickness"], "about": "The ballistic conductance counts the channels that are open along the current, with the atoms at rest. It's the most that this perfect periodic structure could pass, with ideal contacts, and isn't a resistivity: a real line conducts far less once it's longer than a mean free path, and roughness can scatter its surface's states most.", "method": "Plane-wave PAW DFT in VASP, in r²SCAN, PBEsol, RPBE and PBEsol+SOC, at 450 eV, with the datasets Al and Ir, about 15 Å of vacuum and no dipole correction. The structure is r²SCAN's, and in PBEsol and RPBE it's scaled evenly to that method's own bulk volume, without being relaxed again. PBEsol+SOC adds spin–orbit coupling to PBEsol's converged potential, without further self-consistency. The self-consistent run, which gives the work function, has a Gaussian smearing of 0.06 eV, and k-points that span 60 Å or more. In its fixed potential we took the bands and their slopes at 1965 k-points in r²SCAN, on a mesh that is 4 times as fine near the Fermi level. Our own script then continued each level linearly across its cell of that mesh, found the chemical potential at 300 K, and averaged the number of open channels over the electrons' energies. The bulk's values are calculated likewise, along the same direction. The nominal thickness is that of a layer that holds the conductor's atoms at the bulk's mean volume for an atom. The excess energy is at 0 K, over as much of the bulk crystal as its atoms make. 1 fΩ m² is 10⁻¹⁵ Ω m², and one quantum is 77.5 µS.", "structure_found_by": "It's a flat cut through the crystal. It keeps r²SCAN's bulk lattice along its plane, in the shortest repeat. PBEsol relaxed all its atoms, both as cut and from a shaken start with no symmetry. The shaken one ended no lower, to within 4 meV, so r²SCAN then relaxed the other. Longer repeats and other packings weren't searched, so it needn't be the lowest form, and a real film might reconstruct or break up. r²SCAN's relaxation has 0.1 eV of smearing, and k-points that span 40 Å or more. With those it also tried a start with parallel moments and one with mixed signs. No moment of 0.1 μB stayed that lowers the cell by 3 meV, so the final runs start with no spin.", "tests": "Our sums gave free electrons' exact conductance within 1% in one, two and three dimensions, but they can miscount at a node or a small gap, usually upwards, unless the mesh there is very fine. Several metals' bulk conductances are within about 1% of those that a second code, our DFT code, gave by another method, and CoSi's and CuAl2's within 3%. A finer mesh moved most tested bulks' by at most about 1%. In seven films, of Cu, Ru, Mo, NiAl, MoP, CoSi and NbAs, a cutoff of 600 eV, 5 Å more vacuum, denser k-points or a finer mesh for the bands moved r²SCAN's conductance by at most 1.1%, its excess energy by 0.4% and its work function by 0.03 eV (0.7%). ", "lab_check": "The conductance hasn't been checked against measurements. The work functions missed our check, on 24 clean faces of ten elements, in films of 1.5 nm or more, against Derry, Kern and Worth's recommended values (as arXiv:1902.07811 quotes them). On average r²SCAN's were 0.28 eV (5.9%) off, PBEsol's 0.20 eV (4.2%) and RPBE's 0.41 eV (8.7%), mostly too low, where our mark was 5%. Their changes between faces were 38 to 43% off, against a mark of 35%, though about 89% had the right sign.", "results": {"r²SCAN": {"ballistic_conductance_along": {"[001]": {"in_quanta_of_2e2_over_h_per_nm_of_width": 8.77, "per_area_of_the_cross_section_per_fOhm_m2": 1.07, "the_bulk's_per_fOhm_m2": 0.322, "over_the_bulk's": 3.32, "quanta_with_the_chemical_potential_shifted_by_eV": {"-0.2": 8.7, "-0.1": 8.82, "+0.1": 8.32, "+0.2": 7.99}, "conductivity_over_the_bulk's_if_all_states_had_one_lifetime": 2.83}, "[1-10]": {"in_quanta_of_2e2_over_h_per_nm_of_width": 6.96, "per_area_of_the_cross_section_per_fOhm_m2": 0.849, "the_bulk's_per_fOhm_m2": 0.306, "over_the_bulk's": 2.77, "quanta_with_the_chemical_potential_shifted_by_eV": {"-0.2": 7.16, "-0.1": 7.15, "+0.1": 6.45, "+0.2": 6.44}, "conductivity_over_the_bulk's_if_all_states_had_one_lifetime": 2.14}}, "density_of_states_at_the_chemical_potential_per_eV_and_atom_of_the_conductor": 0.515, "the_bulk's_density_of_states": 0.181, "work_function_eV": 5.1, "excess_energy_eV_per_atom": 0.579, "excess_energy_per_nominal_surface_J_m2": 2.2}, "PBEsol": {"lengths_scaled_by": 0.9989, "ballistic_conductance_along": {"[001]": {"in_quanta_of_2e2_over_h_per_nm_of_width": 8.87, "per_area_of_the_cross_section_per_fOhm_m2": 1.08, "the_bulk's_per_fOhm_m2": 0.343, "over_the_bulk's": 3.16, "quanta_with_the_chemical_potential_shifted_by_eV": {"-0.2": 8.76, "-0.1": 8.95, "+0.1": 8.42, "+0.2": 7.95}, "conductivity_over_the_bulk's_if_all_states_had_one_lifetime": 2.63}, "[1-10]": {"in_quanta_of_2e2_over_h_per_nm_of_width": 7.04, "per_area_of_the_cross_section_per_fOhm_m2": 0.859, "the_bulk's_per_fOhm_m2": 0.321, "over_the_bulk's": 2.68, "quanta_with_the_chemical_potential_shifted_by_eV": {"-0.2": 7.36, "-0.1": 7.27, "+0.1": 6.65, "+0.2": 6.84}, "conductivity_over_the_bulk's_if_all_states_had_one_lifetime": 2.0}}, "density_of_states_at_the_chemical_potential_per_eV_and_atom_of_the_conductor": 0.544, "the_bulk's_density_of_states": 0.194, "work_function_eV": 5.12, "excess_energy_eV_per_atom": 0.591, "excess_energy_per_nominal_surface_J_m2": 2.25}, "RPBE": {"lengths_scaled_by": 1.0122, "ballistic_conductance_along": {"[001]": {"in_quanta_of_2e2_over_h_per_nm_of_width": 8.68, "per_area_of_the_cross_section_per_fOhm_m2": 1.05, "the_bulk's_per_fOhm_m2": 0.345, "over_the_bulk's": 3.03, "quanta_with_the_chemical_potential_shifted_by_eV": {"-0.2": 8.49, "-0.1": 8.66, "+0.1": 8.24, "+0.2": 7.79}, "conductivity_over_the_bulk's_if_all_states_had_one_lifetime": 2.49}, "[1-10]": {"in_quanta_of_2e2_over_h_per_nm_of_width": 6.89, "per_area_of_the_cross_section_per_fOhm_m2": 0.83, "the_bulk's_per_fOhm_m2": 0.321, "over_the_bulk's": 2.58, "quanta_with_the_chemical_potential_shifted_by_eV": {"-0.2": 7.27, "-0.1": 7.16, "+0.1": 6.5, "+0.2": 6.88}, "conductivity_over_the_bulk's_if_all_states_had_one_lifetime": 1.91}}, "density_of_states_at_the_chemical_potential_per_eV_and_atom_of_the_conductor": 0.58, "the_bulk's_density_of_states": 0.21, "work_function_eV": 4.89, "excess_energy_eV_per_atom": 0.488, "excess_energy_per_nominal_surface_J_m2": 1.81}, "PBEsol+SOC": {"lengths_scaled_by": 0.9989, "ballistic_conductance_along": {"[001]": {"in_quanta_of_2e2_over_h_per_nm_of_width": 8.56, "per_area_of_the_cross_section_per_fOhm_m2": 1.05, "the_bulk's_per_fOhm_m2": 0.326, "over_the_bulk's": 3.21, "quanta_with_the_chemical_potential_shifted_by_eV": {"-0.2": 8.39, "-0.1": 8.74, "+0.1": 8.21, "+0.2": 7.96}, "conductivity_over_the_bulk's_if_all_states_had_one_lifetime": 2.7}, "[1-10]": {"in_quanta_of_2e2_over_h_per_nm_of_width": 4.93, "per_area_of_the_cross_section_per_fOhm_m2": 0.602, "the_bulk's_per_fOhm_m2": 0.307, "over_the_bulk's": 1.96, "quanta_with_the_chemical_potential_shifted_by_eV": {"-0.2": 5.36, "-0.1": 5.22, "+0.1": 4.97, "+0.2": 5.24}, "conductivity_over_the_bulk's_if_all_states_had_one_lifetime": 1.63}}, "density_of_states_at_the_chemical_potential_per_eV_and_atom_of_the_conductor": 0.514, "the_bulk's_density_of_states": 0.198}}, "agreement_on_the_conductance_per_area": {"[001]": {"range_across_methods_as_percent_of_their_mean": 4, "it_is": "above the bulk's in every method"}, "[1-10]": {"range_across_methods_as_percent_of_their_mean": 33, "it_is": "above the bulk's in every method"}}, "inside_the_film": {"about": "In r²SCAN. The shares of the conductance along [001] weigh each state by its projections on the atoms' spheres, which favour d orbitals.", "layers": 3, "spacings_of_the_top_layers_in_the_bulk_and_here_A": [[2.117, 2.109], [2.117, 2.109]], "percent_of_the_conductance_by_layer_from_the_top": [["AlIr", 36.3], ["AlIr", 27.5], ["AlIr", 36.3]]}, "structure_in_r²SCAN": {"repeat_A": [[2.994, 0.0, 0.0], [0.0, 4.2342, 0.0]], "currents'_directions": {"[001]": [1.0, 0.0, 0.0], "[1-10]": [0.0, 1.0, 0.0]}, "atoms_A": [["Al", 1.497, 2.117, 7.409], ["Ir", 0.0, 0.0, 7.573], ["Al", 1.497, 0.0, 9.6], ["Ir", 0.0, 2.117, 9.6], ["Al", 1.497, 2.117, 11.791], ["Ir", 0.0, 0.0, 11.627]]}, "run_times": ["r²SCAN relaxation of a bulk crystal, in VASP, 2 runs (2 atoms): 14 to 30 s each on 16 vCPUs (AMD EPYC, Intel Xeon).", "r²SCAN bands of a bulk crystal, in VASP (2 atoms): 259 s on 16 vCPUs (AMD EPYC).", "PBEsol relaxation of a bulk crystal, in VASP, 2 runs (2 atoms): 6 to 9 s each on 16 vCPUs (AMD EPYC, Intel Xeon).", "PBEsol bands of a bulk crystal, in VASP (2 atoms): 107 s on 16 vCPUs (AMD EPYC).", "RPBE relaxation of a bulk crystal, in VASP, 2 runs (2 atoms): 5 to 11 s each on 16 vCPUs (Intel Xeon).", "RPBE bands of a bulk crystal, in VASP (2 atoms): 81 s on 16 vCPUs (AMD EPYC).", "PBEsol bands with spin–orbit coupling of a bulk crystal, in VASP (2 atoms): 202 s on 16 vCPUs (Intel Xeon).", "PBEsol relaxation of a film, in VASP, 2 runs (6 atoms): 73 to 107 s each on 16 vCPUs (AMD EPYC).", "r²SCAN relaxation of a film, in VASP (6 atoms): 162 s on 16 vCPUs (AMD EPYC).", "r²SCAN single point of a film, in VASP, 2 runs (6 atoms): 348 to 377 s each on 16 vCPUs (Intel Xeon).", "r²SCAN bands of a film, in VASP (6 atoms): 2,701 s on 16 vCPUs (Intel Xeon).", "r²SCAN single point of a bulk crystal, in VASP (2 atoms): 103 s on 16 vCPUs (AMD EPYC).", "PBEsol bands of a film, in VASP (6 atoms): 1,401 s on 16 vCPUs (AMD EPYC).", "PBEsol single point of a bulk crystal, in VASP (2 atoms): 40 s on 16 vCPUs (AMD EPYC).", "RPBE bands of a film, in VASP (6 atoms): 735 s on 16 vCPUs (Intel Xeon).", "RPBE single point of a bulk crystal, in VASP (2 atoms): 69 s on 16 vCPUs (AMD EPYC).", "PBEsol bands with spin–orbit coupling of a film, in VASP (6 atoms): 4,623 s on 16 vCPUs (AMD EPYC)."]}